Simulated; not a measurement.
{"formula": "RbMgH2F", "space_group": "P4/mmm", "property": "spin–orbit splittings at the band edges", "method": {"name": "r²SCAN with spin–orbit coupling", "program": "dft", "known_error": "In our tests on 11 semiconductors with no atom heavier than tellurium, r²SCAN's split-off energies were typically 5% under the measured ones (in Carrier and Wei, arXiv:cond-mat/0403409), while its gaps are usually too narrow, and its spin splittings have had only one test against measurement (Sakano et al., arXiv:1205.3005)."}, "notes": ["The bands, and so the gap, were made self-consistent with spin–orbit coupling, with no atom moved.", "The crystal has an inversion, which with time reversal keeps every level twofold, so no band's spins are split.", "The remaining notes are on the crystal's structure and ground state.", "The gap in r²SCAN is typically 20 to 30% too narrow, by our tests."], "structure": {"cell": {"a": 4.078, "c": 4.098}, "sites": [["Rb", "1a", 0, 0, 0], ["Mg", "1d", 0.5, 0.5, 0.5], ["H", "2e", 0, 0.5, 0.5], ["F", "1c", 0.5, 0.5, 0]], "relaxed_in": "r²SCAN", "starting_structure": "a calculated one from the Alexandria database"}, "values": {"r²SCAN_gap_without_the_coupling_eV": 3.39, "r²SCAN_gap_with_the_coupling_eV": 3.39, "valence_top_at": "Z", "conduction_bottom_at": "M", "valence_spin_splitting_meV": 0, "valence_spin_splitting_coefficient_α_eV_Å": 0, "conduction_spin_splitting_meV": 0, "conduction_spin_splitting_coefficient_α_eV_Å": 0}, "ground_state": {"method": "r²SCAN", "program": "dft", "energy_above_hull_meV_per_atom": 25, "magnetic_order": "none"}, "notes_on_the_results": {"notes": ["Without the coupling, neither edge is a threefold level that lies clear of the other bands, so no split-off energy is given."]}, "run_times": {"this_property": ["r²SCAN+SOC single point with band energies (5 atoms, 128 k-points, with a search for the band edges over many further k-points): 9 s on 4 vCPUs (Intel Xeon)."]}}